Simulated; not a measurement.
{"formula": "Sr2Al2Si", "space_group": "C2/m", "property": "Bader charges", "method": {"name": "r²SCAN, with Bader's analysis of the density", "program": "our DFT code", "known_error": "In our tests on over 100 crystals, our DFT code's and VASP's mean charges of an element differed by 0.01 e in the median, and by about 0.3 e at most, in perchlorates, where our DFT code's match a calculation with all the electrons."}, "notes": ["Sites are numbered by element in the order of the structure's list, and are given only where an element's atoms differ by 0.05 e or more.", "A Bader charge is not an oxidation state: in a salt it's usually smaller, and in an alloy it also counts how the atoms share the space.", "Our own script averages the atoms' charges, and gives any maximum of the density on a bond between two like atoms of a non-metal or metalloid to those atoms.", "Electrons between the atoms, as in an electride, count as an atom's unless the density has a maximum there."], "caution": "Some of these results are doubtful; see the notes after them.", "structure": {"cell": {"a": 12.401, "b": 4.228, "c": 11.602, "beta": 113.5}, "sites": [["Sr", "4i", 0.109, 0, 0.3951], ["Sr", "4i", 0.2861, 0, 0.8554], ["Al", "4i", 0.0327, 0, 0.9103], ["Al", "4i", 0.3916, 0, 0.3842], ["Si", "4i", 0.4352, 0, 0.1864]], "relaxed_in": "r²SCAN", "starting_structure": "a calculated one from the Alexandria database"}, "values": {"mean_charges_e": {"Sr": 1.3, "Al": null, "Si": -2.43}, "charges_of_unlike_sites_e": {"Sr1": 1.27, "Sr2": 1.34}, "mean_basin_volumes_Å3": {"Sr": 21.8, "Al": 26.9, "Si": 39.7}, "electrons_outside_the_atoms_per_formula_unit": null}, "ground_state": {"method": "r²SCAN", "program": "our DFT code", "energy_above_hull_meV_per_atom": 69, "magnetic_order": "none"}, "notes_on_the_results": {"notes": ["The density has maxima away from the nuclei, whose 0.33 electrons per formula unit belong to no atom.", "Some are so faint that a small change of the density could remove them. Al has +0.07 e with them and about −0.09 without, so its charge is not settled."]}, "run_times": {"this_property": ["Our DFT code, r²SCAN single point with Bader charges (10 atoms, 384 k-points): 10 s on 16 vCPUs (AMD EPYC)."]}}